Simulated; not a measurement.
{"formula": "MnAl2", "space_group": "C2/c", "property": "electric field gradients and quadrupole couplings", "method": {"name": "r²SCAN", "program": "dft", "known_error": "In our tests on 74 crystals, none a known magnet or with a U, 83 quadrupole couplings lay typically 10% from the measured ones, but small ones can be far off, and in four salts with nearly degenerate d orbitals Fe's Mössbauer splittings were mostly 1.6 to 3 times too large."}, "notes": ["The gradients are for atoms at rest. Vzz is the tensor's principal value of largest size. A coupling is the size of eQVzz/h, for the isotope's tabulated quadrupole moment Q (Stone, IAEA, INDC(NDS)-0833, 2021). A site's number counts its element's sites in the structure's order.", "The gradients are those of the magnetic state, whose order, uneven filling of the orbitals or slight distortion can give a site a gradient or an asymmetry that the structure's symmetry forbids. Where it makes a site's atoms differ, the largest is given. An NQR line leaves out the hyperfine field of that order, which would split it.", "The remaining notes are on the crystal's structure and ground state.", "r²SCAN can give a metal moments that are too large, or that the real one lacks, and can choose the wrong order."], "caution": "Some of these results are doubtful; see the notes after them.", "values": {"sites": {"Mn": {"Vzz_1e21_V_per_m2": -2.48, "asymmetry": 0.04, "isotope": "55Mn", "quadrupole_coupling_size_MHz": 19.8, "highest_NQR_line_MHz": 5.94}, "Al1": {"Vzz_1e21_V_per_m2": -1.74, "asymmetry": 0.8, "Vzz_axis": "at 15° to its shortest bond (to Mn)", "isotope": "27Al", "quadrupole_coupling_size_MHz": 6.18, "highest_NQR_line_MHz": 1.69}, "Al2": {"Vzz_1e21_V_per_m2": -0.71, "asymmetry": 0.6, "Vzz_axis": "at 44° to its shortest bond (to Mn)", "isotope": "27Al", "quadrupole_coupling_size_MHz": 2.52, "highest_NQR_line_MHz": 0.712}}}, "structure": {"cell": {"a": 4.767, "b": 8.077, "c": 4.787, "beta": 113.13}, "sites": [["Mn", "4e", 0, 0.0962, 0.25], ["Al", "4e", 0, 0.4272, 0.25], ["Al", "4e", 0, 0.7656, 0.25]], "relaxed_in": "r²SCAN", "starting_structure": "a calculated one from the Alexandria database"}, "ground_state": {"method": "r²SCAN", "program": "dft", "energy_above_hull_meV_per_atom": 32, "magnetic_order": "antiferromagnetic"}, "notes_on_the_results": {"notes": ["By Löwdin's projections, Al1's p orbital along the axis of Vzz holds 0.89 electrons, and the two across it 0.74 each on average; Al2's p orbital along the axis of Vzz holds 0.84 electrons, and the two across it 0.76 each on average. These counts move charge from anions to cations, so they compare only between sites with like neighbours, and to about 0.03 electron. In our tests an imbalance of under 0.2 electron followed the gradient poorly.", "At Mn, a coarser mesh of k-points may change the gradient by up to a quarter, or by 0.04 × 10²¹ V/m² where it is small.", "Where the asymmetry is near 1, Vzz's sign and axis say little.", "The remaining notes are on the crystal's structure and ground state.", "The crystal's relaxation began in space group Fddd with 6 atoms in the primitive cell, and didn't keep that symmetry."]}, "run_times": {"this_property": ["r²SCAN single point with electric field gradients, 2 runs (12 atoms, spin-polarised): 19 s (550 k-points) and 32 s (1,080 k-points) on 16 vCPUs (AMD EPYC).", "r²SCAN single point (12 atoms, 540 k-points, spin-polarised): 25 s on 16 vCPUs (AMD EPYC).", "Together these used 20 vCPU-minutes."]}}